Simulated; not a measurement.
{"formula": "Ag2MgCrF7", "space_group": "Imma", "property": "relaxed structure and formation energy", "method": {"name": "r²SCAN+U (U = 1 eV on Cr)", "program": "dft", "known_error": "On oxides and halides with a U in our tests, it missed measured formation enthalpies by 0.03 eV per atom and volumes by 1% on average. Its competing phases and elements may have used any of our builds. Put on one zero, their energies agreed within 0.13 meV per atom in nine of ten, but about one magnetic run in fifty ended in another state."}, "notes": ["A learned potential took the relaxation's first steps, and DFT finished it. No distortion of lower symmetry was looked for, except any that an order of spins or orbitals brings, so the crystal may be unstable against one.", "The hull is built from a list of measured and predicted phases of these elements, in the same method. Most of those were relaxed by a learned potential and then loosely by DFT, which in a few left the potential's cell as it was.", "The energies of the metals with a U, and of O₂, F₂ and Cl₂, each have a shift that is fitted to measured formation enthalpies.", "In our tests on fluorides of Cr and Co, the method favoured the metal's higher valence by about 0.2 eV per metal atom, which bears on the energy above the hull.", "A label such as Ag1 counts that element's sites, in the structure's order.", "The formation energy is relative to fcc Ag, hcp Mg, Cr's fitted energy and F₂'s fitted energy.", "Our list of phases has no other structure of this formula, so none was compared.", "In our tests on five chlorides and bromides, the gap in r²SCAN with a U was up to 1.5 eV too narrow. We have tested no fluoride, whose gap may be several eV too narrow.", "r²SCAN+U can choose the wrong magnetic order, or give one to a crystal that really has none."], "caution": "Some of these results are doubtful; see the notes after them.", "values": {"formation_energy_eV_per_atom": -2.614, "energy_above_hull_meV_per_atom": 0, "band_gap_eV": 2.37, "gap_is_direct": true, "least_direct_gap_eV": 2.37, "density_g_per_cm3": 4.94, "volume_Å3_per_atom": 12.98, "magnetic_order": "antiferromagnetic", "kind_of_order_is_decided_in_this_method": false, "net_moment_μB_per_formula_unit": 0.0, "dimensions_of_bonding": 3, "is_polar": false, "nearest_neighbours_Å": {"Cr–F": 1.91, "Mg–F": 1.95, "Ag–F": 2.36}, "neighbours": {"Ag1": "8 F (2 at 2.36, 4 at 2.60 and 2 at 2.83 Å) [AgF₈ hexagonal bipyramid]", "Ag2": "8 F (4 at 2.44 and 4 at 2.87 Å)", "Mg": "6 F (2 at 1.95 and 4 at 1.98 Å) [MgF₆ octahedron]", "Cr": "6 F (4 at 1.91 and 2 at 1.92 Å) [CrF₆ octahedron, angles 86 to 94°]", "F1": "2 Mg at 1.95 Å (138° apart) and 2 Ag at 2.83 Å", "F2": "1 Cr at 1.92 Å and 3 Ag (1 at 2.36 and 2 at 2.44 Å)", "F3": "1 Cr at 1.91 Å, 1 Mg at 1.98 Å and 2 Ag at 2.60 and 2.87 Å"}, "shortest_distances_of_other_pairs_Å": {"Ag–Ag": 3.64, "Ag–Cr": 3.64, "Mg–Mg": 3.64, "Ag–Mg": 3.68, "Mg–Cr": 3.68}, "lowest_mixture_of_other_formulas": [{"formula": "Ag2CrF5", "space_group": "C2/c", "share_of_atoms": 0.727, "formation_energy_eV_per_atom": -2.145, "structure_is_from": "Alexandria"}, {"formula": "MgF2", "space_group": "P4_2/mnm", "share_of_atoms": 0.273, "formation_energy_eV_per_atom": -3.849, "structure_is_from": "the Materials Project"}], "energy_above_that_mixture_meV_per_atom": -4}, "structure": {"cell": {"a": 7.281, "b": 10.237, "c": 7.663}, "sites": [["Ag", "4a", 0, 0, 0], ["Ag", "4c", 0.25, 0.25, 0.25], ["Mg", "4d", 0.25, 0.25, 0.75], ["Cr", "4b", 0, 0, 0.5], ["F", "4e", 0, 0.25, 0.8421], ["F", "8h", 0, 0.0929, 0.2818], ["F", "16j", 0.1912, 0.1148, 0.573]], "relaxed_in": "r²SCAN+U (U = 1 eV on Cr)", "before_relaxation": {"source": "a guess, made by putting other elements into another crystal's structure, and relaxing or resizing it with learned potentials", "space_group": "Imma", "cell": {"a": 7.251, "b": 10.241, "c": 7.686}, "sites": [["Ag", "4a", 0, 0, 0], ["Ag", "4c", 0.25, 0.25, 0.25], ["Mg", "4d", 0.25, 0.25, 0.75], ["Cr", "4b", 0, 0, 0.5], ["F", "4e", 0, 0.25, 0.8429], ["F", "8h", 0, 0.0944, 0.2837], ["F", "16j", 0.1927, 0.1137, 0.5747]]}}, "notes_on_the_results": {"notes": ["The lowest orders that were compared lie within 1 meV per magnetic atom of each other, so in this method the crystal would order only below about 10 K, if at all, unless other pairs of spins couple more strongly.", "Through its 8 F, Ag1 shares edges with 4 Ag, 4 Mg and 2 Cr, and corners with 2 Ag and 2 Cr. Through its 8 F, Ag2 shares edges with 6 Ag, 2 Mg and 4 Cr. Through its 6 F, Mg shares edges with 6 Ag, and corners with 2 Mg (Mg–F–Mg 138°) and 4 Cr. Through its 6 F, Cr shares edges with 6 Ag, and corners with 2 Ag and 4 Mg.", "The relaxed crystal is itself among the listed phases, one built by analogy with a form of Na₂MgCrF₇.", "The magnetic order is undecided, since the lowest states are too close to rank with confidence.", "The gap depends on the order: in r²SCAN+U and on the same k-points, another state, with a net moment of 3.0 μB per formula unit, has a gap that is 0.17 eV narrower.", "Occupations of the d shells' natural orbitals, out of 1 for each spin, with U = 1 eV on Cr: Cr, majority 0.97 × 3, 0.24 × 2 and minority 0.20, 0.19, 0.09 × 2, 0.08.", "The band gap is direct, at Γ. The valence bands are as high at a point near k = (0.33, 0, 0), to within 0.01 eV. Here k is in the reciprocal axes of the conventional cell."]}, "run_times": {"relaxation_and_ground_state": ["The learned potential PET-OMat, first guess at the structure, which DFT may not use (22 atoms): 11 s on 4 vCPUs (AMD EPYC).", "r²SCAN+U single point, 5 runs (22 atoms): from 11 s (3×3×3 k-mesh, light settings) to 24 s (45 k-points, spin-polarised) on 4 vCPUs (AMD EPYC), summing to 82 s.", "r²SCAN+U single point, 7 runs (spin-polarised): from 15 s to 28 s (both of those: 44 atoms, 16 k-points, light settings) on 16 vCPUs (AMD EPYC), summing to 2.1 min.", "r²SCAN+U relaxation (22 atoms, 45 k-points, spin-polarised, 5 steps): 16 s on 16 vCPUs (AMD EPYC).", "r²SCAN+U single point with band energies, 2 runs (22 atoms, 5×5×5 k-mesh, spin-polarised): 18 s (bands at 37 k-points) and 26 s (bands at 78 k-points) on 16 vCPUs (AMD EPYC).", "Together these used 56 vCPU-minutes."]}}